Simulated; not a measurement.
{"formula": "BaAgSn2", "space_group": "Cmcm", "property": "relaxed structure and formation energy", "method": {"name": "r²SCAN", "program": "dft", "known_error": "On alloys and other crystals with few anions or none in our tests, it missed measured formation enthalpies by 0.05 eV per atom and volumes by 1.5% on average. Its competing phases and elements may have used any of our builds. Put on one zero, their energies agreed within 0.13 meV per atom in nine of ten, but about one magnetic run in fifty ended in another state."}, "notes": ["A learned potential took the relaxation's first steps, and DFT finished it. No distortion of lower symmetry was looked for, except any that an order of spins or orbitals brings, so the crystal may be unstable against one.", "The values with spin–orbit coupling rest on a further run, with no atom moved. All the others leave it out.", "The hull is built from a list of measured and predicted phases of these elements, in the same method. Most of those were relaxed by a learned potential and then loosely by DFT, which in a few left the potential's cell as it was.", "In our tests the cohesive energies of 22 transition metals missed by 0.4 eV per atom on average, and a compound carries its elements' errors in proportion.", "The states at the Fermi level are averaged over about 0.1 eV.", "A label such as Sn1 counts that element's sites, in the structure's order.", "The formation energy is relative to bcc Ba, fcc Ag and grey Sn.", "Our list of phases has no other structure of this formula, so none was compared.", "r²SCAN puts grey tin, the reference for Sn, about 0.1 eV per atom too far below white tin, the metal (against the real difference in Mehl et al., arXiv:2010.07168). So a metal's formation energy can be about 0.1 eV too high for each Sn atom, as our fit to measured intermetallics also finds, with a wide scatter. That changes its energy above the hull only where elemental Sn is a competing phase."], "structure": {"cell": {"a": 4.931, "b": 20.553, "c": 4.714}, "sites": [["Ba", "4c", 0, 0.1071, 0.25], ["Ag", "4c", 0, 0.3263, 0.25], ["Sn", "4c", 0, 0.4607, 0.25], ["Sn", "4c", 0, 0.7515, 0.25]], "relaxed_in": "r²SCAN", "before_relaxation": {"source": "a guess, made by putting other elements into another crystal's structure, and relaxing or resizing it with learned potentials", "space_group": "Cmcm", "cell": {"a": 4.957, "b": 20.192, "c": 4.796}, "sites": [["Ba", "4c", 0, 0.1072, 0.25], ["Ag", "4c", 0, 0.3253, 0.25], ["Sn", "4c", 0, 0.4616, 0.25], ["Sn", "4c", 0, 0.7506, 0.25]]}}, "values": {"formation_energy_eV_per_atom": -0.528, "energy_above_hull_meV_per_atom": 3, "cohesive_energy_eV_per_atom": 3.39, "band_gap_eV": 0.0, "states_at_fermi_level_per_eV_per_atom": 0.35, "unenhanced_sommerfeld_coefficient_mJ_per_K2_per_mol_of_atoms": 0.82, "density_g_per_cm3": 6.71, "volume_Å3_per_atom": 29.86, "magnetic_order": "none", "formation_energy_with_spin_orbit_eV_per_atom": -0.53, "band_gap_with_spin_orbit_eV": 0.0, "states_at_fermi_level_with_spin_orbit_per_eV_per_atom": 0.35, "dimensions_of_bonding": 3, "is_polar": false, "nearest_neighbours_Å": {"Ag–Sn": 2.76, "Ba–Ag": 3.67}, "neighbours": {"Ba": "4 Ag at 3.67 Å and 10 Sn at 3.68 to 3.89 Å", "Ag": "5 Sn (1 at 2.76, 2 at 2.85 and 2 at 2.91 Å) and 4 Ba at 3.67 Å", "Sn1": "1 Ag at 2.76 Å, 2 Sn at 2.86 Å and 6 Ba (4 at 3.68 and 2 at 3.89 Å)", "Sn2": "4 Ag (2 at 2.85 and 2 at 2.91 Å), 4 Sn at 3.41 Å and 4 Ba (2 at 3.74 and 2 at 3.86 Å) [distorted cuboctahedron]"}, "lowest_mixture_of_other_formulas": [{"formula": "BaAg2Sn2", "space_group": "I4/mmm", "share_of_atoms": 0.625, "formation_energy_eV_per_atom": -0.432, "structure_is_from": "the Materials Project"}, {"formula": "BaSn2", "space_group": "P-3m1", "share_of_atoms": 0.375, "formation_energy_eV_per_atom": -0.696, "structure_is_from": "the Materials Project"}], "energy_above_that_mixture_meV_per_atom": 3}, "notes_on_the_results": {"notes": ["The relaxed crystal is itself among the listed phases, one built by analogy with a form of BaCuSn₂.", "No moments survive from a start with parallel spins."]}, "run_times": {"relaxation_and_ground_state": ["The learned potential PET-MAD, first guess at the structure, which DFT may not use (8 atoms): 15 s on 4 vCPUs (AMD EPYC).", "r²SCAN single point, 4 runs (8 atoms): from 10 s (128 k-points, light settings) to 24 s (384 k-points) on 4 vCPUs, summing to 60 s.", "r²SCAN relaxation, 2 runs (8 atoms): 12 s (160 k-points, 6 steps) and 16 s (384 k-points, 5 steps) on 16 vCPUs (AMD EPYC).", "r²SCAN single point with band energies (8 atoms, 196 k-points, bands at 177 k-points): 17 s on 16 vCPUs (AMD EPYC).", "r²SCAN single point with density of states (8 atoms, 100 k-points, 800-point k-mesh for the density of states): 19 s on 16 vCPUs (AMD EPYC).", "r²SCAN+SOC single point with density of states (8 atoms, 100 k-points, 800-point k-mesh for the density of states): 39 s on 16 vCPUs (AMD EPYC).", "Together these used 32 vCPU-minutes."]}}